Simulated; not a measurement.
{"formula": "BaMnSn2F8", "space_group": "P-1", "property": "magnetic ordering temperature, exchange couplings and magnons", "method": {"name": "r²SCAN+U+rVV10 (U = 1.7 eV on Mn) fit to collinear orders' energies, with a classical Monte Carlo", "program": "The DFT code and UppASD 6.0.2", "known_error": "On oxides and fluorides with a U it was mostly too low, and came within a quarter of the measured ordering temperature for 7 of 9 in our first test but only 1 of 11 in a second, where it gave 0.1 to 2 times the measured one, and it was far too high for a ferromagnetic iodide."}, "notes": ["The couplings are from the energies of collinear orders, with the relaxed crystal held. 14 runs were made, in cells of up to 24 atoms. The k-meshes have 24 to 36 points.", "The magnons are from linear spin-wave theory without anisotropy.", "The Curie–Weiss temperature is much rougher than an ordering temperature, and can have the wrong sign where couplings compete.", "A coupling's neighbours are the number of such pairs that an atom of its first site has, on average.", "With the same couplings, quantum spins S would have mean-field and Curie–Weiss temperatures (S + 1)/S times as large as these classical ones.", "With a U the couplings and magnons may still be too strong. Classical spins order too low, which can hide that in the temperature.", "The values leave out spin–orbit coupling.", "The remaining notes are on the crystal's structure and ground state.", "In our tests on five chlorides and bromides, the gap in r²SCAN with a U was up to 1.5 eV too narrow. We have tested no fluoride, whose gap may be several eV too narrow.", "r²SCAN+U+rVV10 can choose the wrong magnetic order, or give one to a crystal that really has none."], "caution": "The crystal's structure or ground state is in some doubt; see the notes after the results.", "structure": {"cell": {"a": 4.481, "b": 5.955, "c": 7.242, "alpha": 91.13, "beta": 105.02, "gamma": 87.89}, "sites": [["Ba", "1a", 0, 0, 0], ["Mn", "1b", 0, 0, 0.5], ["Sn", "2i", 0.388, 0.4416, 0.7176], ["F", "2i", 0.0446, 0.7141, 0.2899], ["F", "2i", -0.0284, 0.7516, 0.6881], ["F", "2i", 0.4418, 0.0695, 0.6757], ["F", "2i", 0.5085, 0.7145, 0.0038]], "relaxed_in": "r²SCAN+U+rVV10 (U = 1.7 eV on Mn)", "starting_structure": "a calculated one from the Alexandria database"}, "values": {"neel_temperature_K": 1.5, "mean_field_temperature_K": 2.8, "curie_weiss_temperature_K": -2.8, "model_keeps_the_order": true, "magnon_bandwidth_meV": 0.29, "fastest_magnon_speed_km_per_s": 0.16, "slowest_magnon_speed_km_per_s": 0.04, "mean_spins_with_what_they_induce_μB": {"Mn": 5.0}, "chief_couplings": [{"pair": "Mn–Mn", "distance_Å": 4.48, "neighbours": 2, "spins": "opposed", "J_meV": -0.22}, {"pair": "Mn–Mn", "distance_Å": 5.96, "neighbours": 2, "spins": "opposed", "J_meV": -0.13}, {"pair": "Mn–Mn", "distance_Å": 7.24, "neighbours": 2, "spins": "opposed", "J_meV": -0.01}, {"pair": "Mn–Mn", "distance_Å": 7.32, "neighbours": 2, "spins": "parallel", "J_meV": 0.0}]}, "ground_state": {"method": "r²SCAN+U+rVV10", "program": "dft", "energy_above_hull_meV_per_atom": 76, "magnetic_order": "antiferromagnetic"}, "notes_on_the_results": {"notes": ["They are fitted to E = −Σ J e·e over pairs of unit vectors, so a positive J favours parallel spins. There are 5 couplings, out to 7.5 Å, which take in those of longer bonds. Of the couplings, 1 is too small to tell from none, and taken as none. The fit misses the energies by 0.00 meV per spin, where those energies span 0.73 meV per spin.", "All of one atom's couplings add up to: Mn +0.72 meV. In such a sum each counts as positive where it favours this order. In the model, parallel spins lie 0.73 meV per spin above this order, with the structure held.", "In the model this order is stable against every small turn, so no spiral, canting or other order lies lower.", "The remaining notes are on the crystal's structure and ground state.", "The crystal's relaxation moved far from the starting structure."]}, "run_times": {"this_property": ["r²SCAN+U+rVV10 single point, 14 runs (24 atoms, spin-polarised): from 8 s (24 k-points) to 17 s (36 k-points) on 16 vCPUs (AMD EPYC), summing to 2.8 min.", "UppASD, classical Heisenberg Monte Carlo temperature scan with the model's ground state and spin waves (2 spins and 8 couplings per cell, supercells of some thousands of spins): 17 s on 16 vCPUs (Intel Xeon).", "Together these used 50 vCPU-minutes."]}}